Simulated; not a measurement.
{"reaction": "[TeO₂F₂(OH)₂]²⁻ + 2 H⁺ + 2 e⁻ ⇌ [TeO₂F₂]²⁻ + 2 H₂O", "what": "Reduction of Te(VI) with 2 × fluoride, at a net charge of −2, to Te(IV), with a proton for each electron", "ligand": {"name": "fluoride", "as_a_neutral_molecule": "HF", "SMILES_without_its_movable_protons,_and_with_its_donors_numbered": "[F-:1]"}, "about": "An equilibrium in water at 25 °C and infinite dilution, of the sort that decides what wet etches, cleans and polishes dissolve and keep in solution. A complex here has one central atom, and is given in its lowest form found, with whatever number of bound waters that has. Ions and ligands are crossed to fill series, so many of these species would really precipitate, polymerise or react further, or form too slowly to be seen, and none of that is considered.", "series": ["Reduction of M(VI) with 2 × fluoride, at a net charge of −2, to M(IV), with a proton for each electron", "Reduction of Te(VI) with 2 × L, at a net charge of −2, to Te(IV), with a proton for each electron", "Reduction of Te(VI) with n × fluoride, at a net charge of −2, to Te(IV), with a proton for each electron", "Reduction of Te(VI) with 2 × fluoride, at a net charge of q, to Te(IV), with a proton for each electron"], "method": {"solvent": "There are two models of the water, both inside a continuum. The fuller one gives each solute 12 explicit outer waters, beyond any that are bound to its centre. The other has no outer waters. The continuum has no hydrogen bonds, and hydrates small or highly charged ions too weakly, so without outer waters a reaction that neutralises charge is often too favourable by many powers of ten.", "structures": "The learned potential OrbMol-v2, with a cheap continuum and corrections from DFT, searched the number of bound waters, the donors, the protons' places, the shape and the conformation. The lowest forms were then relaxed in B3LYP-D4 by PySCF, in C-PCM water with SMD's radii, with def2-SVP on H to F, def2-TZVP on heavier atoms (less the main groups' f functions), and diffuse functions on N, chalcogens and halogens. They were ranked by their free energy in ωB97M-V, the main method, less 8 kJ/mol for each bound water, which is our estimate of its gain from outer waters. The lowest was given outer waters, as were any close second and any likely form with one or two more bound waters, which may last only among outer ones. The lowest of those was then taken, by that method and the potential's vibrations, or by DFT's own where those were in doubt. It's used in every method. The model with no outer waters uses the form from which that cluster was begun, which needn't be its own lowest. Except under its clusters, a species is described below as it is with no outer waters.", "outer_waters": "The learned potential searched about 250 arrangements of the outer waters on that form, and B3LYP-D4 relaxed the whole of the likeliest cluster in which the solute keeps its protons and ligands. Its vibrations are from one-sided differences of DFT's forces, less the potential's estimate of their anharmonic error. A solute X has the chemical potential of X(H₂O)₁₂, less that of (H₂O)₁₂ at a twelfth of the liquid's concentration. One minimum so stands for the liquid's many arrangements. Bound waters may come off as it relaxes, which leaves more than 12 outer ones, and those further ones are subtracted at water's own chemical potential. The solute's conformation isn't searched again among the waters, so it may keep an inner hydrogen bond that they would really open. A free ligand, or an ion with only water's ligands, usually has the mean of two or three independent searches. Any CCSD(T) value with outer waters is ωB97M-V's, plus what CCSD(T) changes in the reaction without them, in which each proton is for this counted as H₃O⁺ less H₂O. There is none if a species has another form among the waters.", "free_energies": "All methods share the terms for nuclear motion: a rigid rotor with B3LYP-D4's unscaled harmonic vibrations, from differences of its forces, with Grimme's free-rotor entropy for modes under about 100 cm⁻¹. Small imaginary wavenumbers, which waters' nearly free turns often give, count as real. The terms include the spin's multiplicity and the symmetry number, which for a complex and its clusters is that of its donors on the nearest ideal polyhedron, halved if it's chiral and its ligand isn't. A linear complex has the whole molecule's, if that is larger. Other forms, conformers and orbital degeneracy aren't counted. Solutes are at 1 mol/L, and water is the pure liquid.", "energies": "Final energies are single points by PySCF, in the def2-TZVPD basis with density fitting, in SMD's continuum of water at 25 °C, with SMD18's radii for Br and I and at least 2 Å for each metal. Elements past Kr have def2's scalar-relativistic core potentials, and there is no other relativity, no spin–orbit coupling and no counterpoise correction. The second continuum is C-PCM, with 1.2 times the van der Waals radii (1.32 Å for H, and at least 2.4 Å for metals) and no surface tensions. The values in a vacuum are on the same structures. There most ions with two or more negative charges don't bind their last electrons, which only the basis holds in. CCSD(T) is a composite estimate of its basis limit in a vacuum, with ωB97M-V's solvation energy added: Hartree–Fock in quadruple zeta, MP2's correlation extrapolated from triple and quadruple zeta (both by PySCF), and Psi4's DLPNO-CCSD(T) less its local MP2 in triple zeta, with its normal cut-offs, but for a tight one on pairs and looser ones on triples. The bases are jun-cc-pV(n+d)Z for H, B to F and Al to Cl, cc-pwCVnZ for the d block, and aug-cc-pwCVnZ less its highest diffuse shell for the heavier p block, with core potentials from Cu on. The d block's outer cores and the heavier p block's d shells are correlated, and other cores are frozen. On 14 small reactions of ours, the local approximation was 0.014 eV (0.6% of their mean size) from canonical CCSD(T) on average, and at most 0.04 eV (3%), and bound every complex a little too weakly.", "water": "With outer waters, a water molecule's chemical potential is the step from (H₂O)₁₂ to (H₂O)₁₃, by the means of about 16 searches of each. Without them, it's that of one molecule in the continuum, at 55.34 mol/L.", "electrons": "The electron is at the standard hydrogen electrode, with H₂ gas at 1 bar calculated in the same method.", "properties": "Charges, spins and Wiberg's bond orders are of ωB97M-V's orbitals in SMD, in intrinsic atomic orbitals that are built on the free atoms' Hartree–Fock orbitals. The frontier levels are that calculation's too, where the lowest empty one is often a diffuse state, and the dipole is about the centre of mass.", "tests": "Of 464 species that were searched again with twice the starts, 13 came out over 14 kJ/mol lower with outer waters, which is 2.5 powers of ten in a constant, and 13 as much higher. The largest fall was 25 kJ/mol. Of 925 searches of outer waters on ions that had several, 1 ended over 25 kJ/mol above their middle one, or the lower of two. Such a stray is left out, but wouldn't be noticed in a complex with a ligand, which nearly always has only one. In 189 reactions with no outer waters, ωB97M-V/def2-QZVPPD was 2.9 kJ/mol from the main method on average (4.2% of their free energies' mean size). In 189 reactions with no outer waters, ωB97M-V by Psi4 was 0.9 kJ/mol from the main method on average (1.3% of their free energies' mean size).", "runs": "The runs below include those on rival forms, whose warnings needn't apply to the forms that are used."}, "results": [{"model": "with 12 outer waters", "equation": "[TeO₂F₂(OH)₂]²⁻ + 2 H⁺ + 2 e⁻ ⇌ [TeO₂F₂]²⁻ + 2 H₂O", "known_error": "Against 76 potentials that were measured, or follow from measured constants, ωB97M-V's values with 12 outer waters were 0.20 V off on average (34% of their mean size), with a mean error of +0.12. The other methods' average misses were: PBE0-D3(BJ) 0.19, r²SCAN-D4 0.31, CCSD(T) 0.08 (on 12). Between like-charged cases that differ only in the ion or the ligand, the 104 changes were off by 35% of their measured mean size, and 96% of the 83 of 0.2 V or more had the right sign. Within one oxidation state, the 46 changes were off by 14% of their measured mean size, and 100% of the 35 of 0.2 V or more had the right sign. The check of ωB97M-V, whose marks were 0.3 V, 50% and 85%, was passed. For the 2 with this case's charges, the mean error was −0.12. Too few have this ion or this ligand to give an error for those.", "scatter": "Independent searches of one solute's outer waters scatter by about 6 kJ/mol, which here is a standard deviation of about 0.04 in the value.", "standard potential against the hydrogen electrode, in V": {"ωB97M-V": 1.07, "PBE0-D3(BJ)": 1.13, "r²SCAN-D4": 0.97, "CCSD(T)": 1.08}, "agreement": "The 4 methods agree in sign, and span 0.16, or 15% of ωB97M-V's value. They share the structures and the model of the water, whose errors aren't in that spread."}, {"model": "with no outer waters", "equation": "[TeO₂F₂(OH)₂]²⁻ + 2 H⁺ + 2 e⁻ ⇌ [TeO₂F₂]²⁻ + 2 H₂O", "known_error": "Against 76 potentials that were measured, or follow from measured constants, ωB97M-V's values with no outer waters were 0.47 V off on average (83% of their mean size), with a mean error of +0.43. The other methods' average misses were: PBE0-D3(BJ) 0.36, r²SCAN-D4 0.27, LC-ωPBE-D3(BJ) 0.44, CCSD(T) 0.29 (on 12). Between like-charged cases that differ only in the ion or the ligand, the 104 changes were off by 29% of their measured mean size, and 99% of the 83 of 0.2 V or more had the right sign. Within one oxidation state, the 46 changes were off by 18% of their measured mean size, and 100% of the 35 of 0.2 V or more had the right sign. The check of ωB97M-V, whose marks were 0.3 V, 50% and 85%, was missed. For the 2 with this case's charges, the mean error was −0.19. Too few have this ion or this ligand to give an error for those.", "standard potential against the hydrogen electrode, in V": {"ωB97M-V": 1.07, "PBE0-D3(BJ)": 1.08, "r²SCAN-D4": 0.92, "LC-ωPBE-D3(BJ)": 1.05, "CCSD(T)": 1.08}, "agreement": "The 5 methods agree in sign, and span 0.16, or 15% of ωB97M-V's value. They share the structures and the model of the water, whose errors aren't in that spread.", "in_another_continuum": {"ωB97M-V in C-PCM": 1.02}}], "change_per_unit_of_pH_V": -0.059, "free_energy's_parts_kJ_per_mol, with H₂ as the reductant": {"ωB97M-V energy in a vacuum": -112.1, "ωB97M-V SMD solvation": -85.0, "B3LYP-D4 nuclear motion, with spin and symmetry": -10.0, "total with no outer waters": -207.1, "ωB97M-V change to the model with outer waters": 1.2, "total with 12 outer waters": -205.8}, "species": [{"species": "[TeO₂F₂(OH)₂]²⁻", "spin": "singlet", "coordination_number": 6, "shape": "octahedral", "opposite_each_other": ["F and OH", "F and OH", "O and O"], "bonds_to_the_centre": [{"donor": "F", "B3LYP-D4_lengths_Å": [2.041, 2.041], "ωB97M-V_bond_orders": [0.37, 0.37]}, {"donor": "O", "B3LYP-D4_lengths_Å": [1.857, 1.866], "ωB97M-V_bond_orders": [0.92, 0.91]}, {"donor": "OH", "B3LYP-D4_lengths_Å": [2.014, 2.014], "ωB97M-V_bond_orders": [0.53, 0.53]}], "ωB97M-V_charges_e": {"Te": 2.8, "F, on average": -0.69, "OH, on average": -0.55, "O, on average": -1.16}, "most_positive_proton": {"on": "O", "ωB97M-V_charge_e": 0.397, "B3LYP-D4_bond_length_Å": 0.973}, "ωB97M-V_levels_eV": {"highest filled": -10.038, "lowest empty": 0.218}, "ωB97M-V_dipole_D": 5.33, "ωB97M-V_SMD_solvation_energy_kJ_per_mol": -919.2, "CCSD_T1_diagnostic": 0.0172, "B3LYP-D4_zero_point_energy_kJ_per_mol": 92.4, "symmetry_number": 2, "searched": {"relaxations by the learned potential": 132, "constitutions ranked by DFT": 5, "forms that DFT began to relax": 7}, "other_forms": [{"form": "[TeO₃F₂]²⁻", "spin": "singlet", "shape": "trigonal bipyramidal", "donors": {"F": 2, "O": 3}, "free_energy_above_it_with_no_outer_waters_kJ_per_mol": {"ωB97M-V": 0.0, "PBE0-D3(BJ)": -3.0, "r²SCAN-D4": 6.0, "LC-ωPBE-D3(BJ)": -1.1}}], "B3LYP-D4_harmonic_wavenumbers_cm⁻¹": "155 161 198 229 262 269 288 292 295 323 328 409 417 500 507 687 736 938 966 3747 3748", "B3LYP-D4_atoms_Å": "Te 0.000 0.000 0.000; F -0.629 -1.942 0.016; F -1.056 0.178 -1.738; O 1.041 -0.328 1.693; O 1.466 -0.537 -1.006; O -1.555 0.453 0.926; O 0.586 1.919 -0.168; H 0.460 -0.129 2.447; H -0.069 2.474 0.290", "its_clusters_with_outer_waters": [{"hydrogen_bonds_given_to_the_outer_waters": 2, "hydrogen_bonds_taken_from_them": 9, "ωB97M-V_charge_on_them_e": -0.55, "B3LYP-D4_bonds_to_the_centre_Å": {"F": [2.006, 2.027], "O": [1.87, 1.886], "OH": [1.982, 1.987]}, "ωB97M-V_chemical_potential_less_that_with_no_outer_waters_kJ_per_mol": -27.2}], "the_first_cluster's_B3LYP-D4_atoms_Å": "Te 0.000 0.000 0.000; F -1.153 -1.664 0.086; F -0.975 0.366 -1.714; O 0.892 -0.533 1.694; O 1.234 -0.998 -0.990; O -1.399 0.897 0.892; O 1.070 1.649 -0.258; H 0.327 -0.268 2.461; H 0.619 2.418 0.169; O 3.713 1.813 -0.976; H 2.749 1.813 -0.774; H 3.950 0.865 -0.862; O -1.042 0.353 3.510; H -0.795 1.168 3.972; H -1.328 0.647 2.605; O -0.624 3.471 1.008; H -0.344 3.668 1.915; H -1.055 2.577 1.061; O 1.590 -3.626 -0.351; H 1.394 -2.680 -0.573; H 2.548 -3.723 -0.545; O 3.575 -0.212 2.276; H 2.606 -0.261 2.110; H 3.808 0.737 2.158; O 4.254 2.443 1.668; H 4.154 2.311 0.693; H 5.194 2.638 1.802; O 2.199 0.177 -3.263; H 2.792 0.847 -2.888; H 1.796 -0.243 -2.463; O -3.956 0.087 0.596; H -3.000 0.344 0.676; H -3.947 -0.881 0.611; O 3.886 -0.925 -0.378; H 3.906 -0.751 0.593; H 2.915 -0.946 -0.582; O 4.371 -3.572 -0.821; H 4.855 -3.939 -0.066; H 4.306 -2.599 -0.636; O 1.439 -3.764 2.363; H 1.852 -2.950 2.687; H 1.520 -3.707 1.374; O -1.317 -3.211 2.411; H -0.361 -3.437 2.476; H -1.353 -2.635 1.625"}, {"species": "[TeO₂F₂]²⁻", "spin": "singlet", "coordination_number": 4, "shape": "seesaw", "opposite_each_other": ["F and F"], "bonds_to_the_centre": [{"donor": "F", "B3LYP-D4_lengths_Å": [2.161, 2.161], "ωB97M-V_bond_orders": [0.32, 0.32]}, {"donor": "O", "B3LYP-D4_lengths_Å": [1.873, 1.873], "ωB97M-V_bond_orders": [1.01, 1.01]}], "ωB97M-V_charges_e": {"Te": 1.99, "F, on average": -0.77, "O, on average": -1.23}, "ωB97M-V_levels_eV": {"highest filled": -9.082, "lowest empty": 0.935}, "ωB97M-V_dipole_D": 8.18, "ωB97M-V_SMD_solvation_energy_kJ_per_mol": -942.6, "CCSD_T1_diagnostic": 0.0214, "B3LYP-D4_zero_point_energy_kJ_per_mol": 18.6, "symmetry_number": 2, "searched": {"relaxations by the learned potential": 132, "constitutions ranked by DFT": 8, "forms that DFT began to relax": 6}, "other_forms": [{"form": "[TeOF₂(OH)₂]²⁻", "spin": "singlet", "shape": "square pyramidal", "donors": {"F": 2, "OH": 2, "O": 1}, "free_energy_above_it_with_no_outer_waters_kJ_per_mol": {"ωB97M-V": 23.9, "PBE0-D3(BJ)": 24.1, "r²SCAN-D4": 19.7, "LC-ωPBE-D3(BJ)": 27.8}}], "B3LYP-D4_harmonic_wavenumbers_cm⁻¹": "138 150 244 270 272 288 337 686 727", "B3LYP-D4_atoms_Å": "Te 0.000 0.000 0.000; F 1.564 -1.210 -0.873; F -1.535 1.206 0.927; O -1.306 -1.106 -0.762; O 0.257 1.307 -1.317", "its_clusters_with_outer_waters": [{"hydrogen_bonds_given_to_the_outer_waters": 0, "hydrogen_bonds_taken_from_them": 7, "ωB97M-V_charge_on_them_e": -0.59, "B3LYP-D4_bonds_to_the_centre_Å": {"F": [2.142, 2.148], "O": [1.871, 1.881]}, "ωB97M-V_chemical_potential_less_that_with_no_outer_waters_kJ_per_mol": -44.0}], "the_first_cluster's_B3LYP-D4_atoms_Å": "Te 0.000 0.000 0.000; F -0.083 -1.479 -1.556; F 0.070 1.504 1.524; O -1.657 -0.576 0.651; O -0.509 1.305 -1.255; O -3.812 3.417 -0.030; H -3.656 2.633 0.551; H -2.936 3.601 -0.447; O -2.513 0.959 -2.987; H -1.821 1.050 -2.274; H -2.300 0.085 -3.395; O 0.865 2.073 -3.476; H 0.451 1.732 -2.643; H 0.145 2.592 -3.878; O -4.927 1.811 -1.994; H -4.589 2.467 -1.337; H -4.102 1.440 -2.392; O -1.356 3.823 -1.244; H -1.009 2.892 -1.165; H -1.523 3.919 -2.204; O -3.599 1.097 1.477; H -4.380 0.679 1.061; H -2.837 0.530 1.179; O -3.658 -3.144 -2.830; H -4.511 -2.914 -3.226; H -3.676 -2.732 -1.923; O -1.619 -1.527 -3.774; H -2.351 -2.136 -3.517; H -1.021 -1.531 -2.992; O -5.613 -0.053 -0.171; H -5.459 0.613 -0.896; H -6.572 -0.168 -0.100; O -0.448 4.167 1.451; H -0.757 4.296 0.536; H -0.265 3.203 1.496; O -3.668 -2.036 -0.371; H -4.408 -1.392 -0.311; H -2.870 -1.525 -0.068; O -1.709 3.347 -4.032; H -2.273 3.715 -4.728; H -2.099 2.466 -3.802"}], "run_times": ["a search by a learned potential (OrbMol-v2, with a cheap continuum), with single points and forces by B3LYP-D4 in C-PCM water in PySCF, 2 runs (11 to 12 atoms): 92 to 165 s each on 8 vCPUs (AMD EPYC, Intel Xeon).", "relaxation of the likeliest forms by B3LYP-D4 in C-PCM water, in PySCF, 2 runs (3 to 9 atoms): 17 to 225 s each on 4 vCPUs (AMD EPYC, Intel Xeon).", "a search by a learned potential (OrbMol-v2, with a cheap continuum), with single points by B3LYP-D4 in C-PCM water in PySCF (3 atoms): 18 s on 8 vCPUs (AMD EPYC).", "vibrations by B3LYP-D4 in C-PCM water, in PySCF, 6 runs (2 to 9 atoms): 5 to 183 s each on 4 vCPUs (AMD EPYC).", "def2-TZVPD single points in PySCF, in four functionals in SMD water, and in ωB97M-V also in C-PCM and a vacuum, 8 runs (2 to 9 atoms): 5 to 165 s each on 4 vCPUs (AMD EPYC).", "a search of outer waters by a learned potential (OrbMol-v2, with a cheap continuum), 2 runs (41 to 45 atoms): 664 to 709 s each on 32 vCPUs (AMD EPYC).", "relaxation with outer waters by B3LYP-D4 in C-PCM water, in PySCF, 2 runs (41 to 45 atoms): 841 to 1,019 s each on 16 vCPUs (AMD EPYC).", "vibrations with outer waters by B3LYP-D4 in C-PCM water, in PySCF, 3 runs (41 to 45 atoms): 1,160 to 1,383 s each on 32 vCPUs (AMD EPYC).", "def2-TZVPD single points in PySCF, in three functionals in SMD water, 2 runs (41 to 45 atoms): 685 to 785 s each on 16 vCPUs (AMD EPYC, Intel Xeon).", "relaxation of the likeliest forms by B3LYP-D4 in C-PCM water, in PySCF (11 atoms): 149 s on 8 vCPUs (AMD EPYC).", "a search for forms with more bound waters by a learned potential (OrbMol-v2, with a cheap continuum), with single points by B3LYP-D4 in C-PCM water in PySCF (11 atoms): 35 s on 8 vCPUs (Intel Xeon).", "relaxation by B3LYP-D4 in C-PCM water, in PySCF (2 atoms): 17 s on 4 vCPUs (AMD EPYC)."]}